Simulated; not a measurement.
{"material": "amorphous BNbO₄ on Ge", "family": "amorphous insulators on silicon, germanium and other cubic channels", "design": {"channel": "Ge", "host": "B", "guest": "Nb", "share": 0.5, "nitrogen": 0}, "what": "one periodic stack of amorphous BNbO₄ and Ge(001), with two interfaces", "formula": "Nb23B23Ge88O108", "method": "A stack is periodic, with two abrupt interfaces on Ge(001), and has no native oxide, interlayer, hydrogen or fixed charge. The insulator has just enough extra anions to take the electrons of the faces' cut bonds. The insulator was melted and quenched between the faces by the learned potential PET-MAD, with every mass set to 25 u, under restraints that keep the channel whole, its back bonds free of anions, the anions apart and the film unpolarised. Then r²SCAN relaxed it for up to about eight steps at one k-point, with the channel's inner planes held, and lined up the two sides by the potentials at their atoms. The insulator's edges are medians over 6 cells of the glass alone, which PET-MAD quenched and r²SCAN relaxed. They are from PBE0 with 1/ε∞ of exact exchange, in one snapshot of PET-MAD's zero-point and 300 K vibrations. The channel's edges are HSE06's at r²SCAN's lattice, with the valence edge raised as spin–orbit coupling raises r²SCAN's. The code is our DFT code, but for the channel's lattice and spin–orbit shift and the glass's ε∞, which are VASP's.", "check_against_measurements": {"summary": "This method failed its check, against internal photoemission from one group on 12 channels and photoemission from seven groups on silicon. Between channels, a change in the insulator's conduction edge over the channel's valence edge was 0.68 eV off (root mean square), where 0.5 was allowed and predicting no change gives 0.70. A change of insulator was 0.69 eV off for electrons, against 0.64, and 0.87 for holes, against 0.92. Without silica, both were about twice as far off as predicting no change. Against internal photoemission, the conduction edges of insulators other than silica lay 0.5 eV too low on silicon, on average, and 0.5 eV too high on germanium. Barriers for holes were 0.7 eV too high on average, and Al₂O₃'s and HfO₂'s on silicon 0.9 to 2.3 eV too high. Nine of the alloy channels weren't compared, SiGe among them. The channel's gap, which the barrier for electrons subtracts, is unchecked, as are the density, the permittivity and the bonds.", "properties": {}}, "caveats": ["The potential feels no long-range field, and it sets where the ions near the interface end up, and so the interface's dipole. Melting eight pairs again in r²SCAN moved their mean barriers by up to 0.7 eV, and the standard errors leave that out.", "A stack has a gap if r²SCAN gives it over 0.3 eV at its one k-point. The others are averaged in, and the mean is unsound if they are the majority.", "By our own rule, a cell is partly crystallised if its cations' strongest Bragg peak is over half a perfect crystal's. Glassy ones have 0.15 to 0.4 of it, and some lie between.", "The hybrid's gaps of these glasses can miss those of real films by about 2 eV either way. Silica's is 9.9 eV against a measured 8.9 (Afanas'ev and Stesmans, 2000)."], "this_stack": {"electron_barrier_ev": 1.641, "hole_barrier_ev": 3.758, "r2scan_gap_at_one_k_point_ev": 0.91}, "mean_of_all_stacks": {"electron_barrier_ev": 1.481, "hole_barrier_ev": 3.916, "percent_with_a_gap": 90.0}, "partly_crystallised": false, "strongest_bragg_peak_of_the_cations": 0.195, "mean_atom_of_the_channel_faces": {"bonds_to_insulator_anions": 2.062, "bonds_to_insulator_cations": 0.0, "bonds_along_the_face": 0.0, "share_with_under_four_bonds": 0.0}, "largest_force_left_ev_angstrom": 0.404, "quench_ps": 13.8, "structure_from_learned_potential": {"lattice_angstrom": [[11.361, 0.0, 0.0], [0.0, 11.361, 0.0], [0.0, 0.0, 36.913]], "sites_fractional": [["Ge", 0.9542, 0.9589, 0.3821], ["Ge", 0.2609, 0.2816, 0.385], ["Ge", 0.0333, 0.5264, 0.3823], ["Ge", 0.2404, 0.7306, 0.3826], ["Ge", 0.5304, 0.0242, 0.3827], ["Ge", 0.7533, 0.2132, 0.3859], ["Ge", 0.5532, 0.5437, 0.3844], ["Ge", 0.7532, 0.7534, 0.3732], ["Ge", 0.1335, 0.3847, 0.3435], ["Ge", 0.3811, 0.1384, 0.3496], ["Ge", 0.1252, 0.8756, 0.3484], ["Ge", 0.3881, 0.6246, 0.3465], ["Ge", 0.6434, 0.3763, 0.3512], ["Ge", 0.8781, 0.1146, 0.3422], ["Ge", 0.6238, 0.8841, 0.3415], ["Ge", 0.8872, 0.6242, 0.3433], ["Ge", 0.0043, 0.2528, 0.3084], ["Ge", 0.2533, 0.0069, 0.3109], ["Ge", 0.0065, 0.7548, 0.3069], ["Ge", 0.2589, 0.5061, 0.3068], ["Ge", 0.5072, 0.2577, 0.3102], ["Ge", 0.7503, 0.0013, 0.3043], ["Ge", 0.4993, 0.7535, 0.3069], ["Ge", 0.7565, 0.4981, 0.3083], ["Ge", 0.125, 0.125, 0.2693], ["Ge", 0.375, 0.375, 0.2693], ["Ge", 0.125, 0.625, 0.2693], ["Ge", 0.375, 0.875, 0.2693], ["Ge", 0.625, 0.125, 0.2693], ["Ge", 0.875, 0.375, 0.2693], ["Ge", 0.625, 0.625, 0.2693], ["Ge", 0.875, 0.875, 0.2693], ["Ge", 0.0, 0.0, 0.2308], ["Ge", 0.25, 0.25, 0.2308], ["Ge", 0.0, 0.5, 0.2308], ["Ge", 0.25, 0.75, 0.2308], ["Ge", 0.5, 0.0, 0.2308], ["Ge", 0.75, 0.25, 0.2308], ["Ge", 0.5, 0.5, 0.2308], ["Ge", 0.75, 0.75, 0.2308], ["Ge", 0.125, 0.375, 0.1924], ["Ge", 0.375, 0.125, 0.1924], ["Ge", 0.125, 0.875, 0.1924], ["Ge", 0.375, 0.625, 0.1924], ["Ge", 0.625, 0.375, 0.1924], ["Ge", 0.875, 0.125, 0.1924], ["Ge", 0.625, 0.875, 0.1924], ["Ge", 0.875, 0.625, 0.1924], ["Ge", 0.0, 0.25, 0.1539], ["Ge", 0.25, 0.0, 0.1539], ["Ge", 0.0, 0.75, 0.1539], ["Ge", 0.25, 0.5, 0.1539], ["Ge", 0.5, 0.25, 0.1539], ["Ge", 0.75, 0.0, 0.1539], ["Ge", 0.5, 0.75, 0.1539], ["Ge", 0.75, 0.5, 0.1539], ["Ge", 0.125, 0.125, 0.1154], ["Ge", 0.375, 0.375, 0.1154], ["Ge", 0.125, 0.625, 0.1154], ["Ge", 0.375, 0.875, 0.1154], ["Ge", 0.625, 0.125, 0.1154], ["Ge", 0.875, 0.375, 0.1154], ["Ge", 0.625, 0.625, 0.1154], ["Ge", 0.875, 0.875, 0.1154], ["Ge", 0.9986, 0.9999, 0.074], ["Ge", 0.2496, 0.2499, 0.0778], ["Ge", 0.9968, 0.5049, 0.0785], ["Ge", 0.2495, 0.7494, 0.0736], ["Ge", 0.5134, 0.992, 0.0771], ["Ge", 0.7466, 0.2476, 0.0761], ["Ge", 0.4917, 0.5059, 0.0751], ["Ge", 0.7524, 0.7483, 0.0751], ["Ge", 0.1249, 0.3841, 0.0427], ["Ge", 0.377, 0.115, 0.045], ["Ge", 0.1215, 0.873, 0.0335], ["Ge", 0.3718, 0.6251, 0.0305], ["Ge", 0.6128, 0.3709, 0.0404], ["Ge", 0.8712, 0.1271, 0.0351], ["Ge", 0.6462, 0.8803, 0.0337], ["Ge", 0.8664, 0.6121, 0.0376], ["Ge", 0.9854, 0.2799, 0.0047], ["Ge", 0.2723, 0.9949, 0.0015], ["Ge", 0.0096, 0.7174, 0.9986], ["Ge", 0.219, 0.5007, 0.9936], ["Ge", 0.4792, 0.2443, 0.0036], ["Ge", 0.8018, 0.9833, 0.9872], ["Ge", 0.4893, 0.7855, 0.9976], ["Ge", 0.745, 0.4718, 0.9986], ["O", 0.3632, 0.4682, 0.4705], ["Nb", 0.1661, 0.4686, 0.8391], ["O", 0.2256, 0.0487, 0.7422], ["B", 0.9888, 0.222, 0.8917], ["B", 0.9715, 0.5323, 0.5497], ["O", 0.6031, 0.7963, 0.7332], ["O", 0.0165, 0.4504, 0.8154], ["B", 0.4483, 0.7932, 0.827], ["Nb", 0.3765, 0.0234, 0.7184], ["O", 0.6576, 0.6542, 0.397], ["O", 0.3844, 0.8675, 0.7324], ["O", 0.722, 0.8705, 0.6641], ["O", 0.1189, 0.8789, 0.9371], ["O", 0.7348, 0.6822, 0.5455], ["O", 0.2503, 0.4488, 0.7839], ["B", 0.9888, 0.8668, 0.9409], ["O", 0.0279, 0.9063, 0.7813], ["Nb", 0.4045, 0.472, 0.5209], ["O", 0.9501, 0.2313, 0.8557], ["O", 0.4637, 0.7174, 0.7969], ["O", 0.205, 0.3151, 0.842], ["O", 0.737, 0.7222, 0.9021], ["B", 0.6436, 0.8477, 0.6365], ["Nb", 0.1895, 0.8797, 0.5863], ["B", 0.7085, 0.4519, 0.8659], ["Nb", 0.3667, 0.659, 0.8884], ["O", 0.6824, 0.2346, 0.911], ["O", 0.5969, 0.0953, 0.8682], ["O", 0.9794, 0.0358, 0.4237], ["O", 0.272, 0.0023, 0.4185], ["B", 0.176, 0.8889, 0.5105], ["O", 0.3927, 0.1763, 0.8422], ["O", 0.439, 0.5894, 0.9321], ["O", 0.0521, 0.4447, 0.5542], ["O", 0.8165, 0.8403, 0.7457], ["O", 0.3143, 0.7966, 0.4196], ["O", 0.3426, 0.3898, 0.4093], ["O", 0.5242, 0.8838, 0.8295], ["O", 0.8815, 0.3799, 0.9839], ["Nb", 0.6011, 0.6418, 0.9275], ["O", 0.1598, 0.0863, 0.8235], ["O", 0.8638, 0.5182, 0.5648], ["O", 0.5083, 0.501, 0.4279], ["B", 0.5786, 0.4278, 0.8143], ["O", 0.535, 0.1631, 0.9662], ["B", 0.0784, 0.7159, 0.5359], ["O", 0.7502, 0.917, 0.8527], ["O", 0.0113, 0.1842, 0.4652], ["O", 0.3716, 0.2819, 0.7893], ["Nb", 0.1698, 0.6001, 0.7616], ["O", 0.8494, 0.8526, 0.3976], ["O", 0.1589, 0.9726, 0.4849], ["B", 0.2021, 0.8064, 0.9239], ["O", 0.7219, 0.0121, 0.9457], ["O", 0.8992, 0.4967, 0.9266], ["Nb", 0.6964, 0.9238, 0.7122], ["O", 0.3206, 0.8397, 0.9182], ["O", 0.6647, 0.5383, 0.5841], ["O", 0.2549, 0.9031, 0.5381], ["O", 0.9805, 0.4546, 0.4213], ["B", 0.4969, 0.4793, 0.7489], ["O", 0.9146, 0.2471, 0.9196], ["O", 0.2676, 0.0896, 0.9636], ["O", 0.8595, 0.5947, 0.769], ["O", 0.6801, 0.3637, 0.9652], ["O", 0.9422, 0.9382, 0.9712], ["O", 0.5222, 0.5757, 0.7281], ["Nb", 0.189, 0.1028, 0.4536], ["O", 0.8494, 0.3344, 0.7399], ["O", 0.2286, 0.8762, 0.6392], ["O", 0.0773, 0.9786, 0.5849], ["B", 0.3384, 0.3802, 0.7714], ["O", 0.9706, 0.6761, 0.883], ["O", 0.1652, 0.6307, 0.8099], ["B", 0.4288, 0.2668, 0.8214], ["O", 0.5556, 0.9947, 0.7053], ["O", 0.9651, 0.7413, 0.9518], ["Nb", 0.6338, 0.0116, 0.829], ["Nb", 0.7897, 0.3571, 0.928], ["O", 0.4705, 0.9352, 0.4175], ["B", 0.4848, 0.9148, 0.5995], ["B", 0.8672, 0.3046, 0.8419], ["Nb", 0.9232, 0.4446, 0.7715], ["O", 0.5046, 0.364, 0.5272], ["O", 0.566, 0.9354, 0.6262], ["O", 0.8569, 0.2187, 0.4249], ["B", 0.9419, 0.1409, 0.4371], ["O", 0.5584, 0.7767, 0.9543], ["O", 0.1085, 0.7878, 0.5077], ["Nb", 0.1009, 0.0484, 0.7781], ["O", 0.6385, 0.2248, 0.7553], ["B", 0.3515, 0.9123, 0.4198], ["Nb", 0.9825, 0.3628, 0.4646], ["Nb", 0.244, 0.1583, 0.8652], ["Nb", 0.2333, 0.2519, 0.9503], ["O", 0.7844, 0.0639, 0.7251], ["B", 0.4029, 0.4484, 0.4362], ["O", 0.3994, 0.4146, 0.7408], ["O", 0.5622, 0.4643, 0.7797], ["O", 0.1024, 0.1901, 0.8977], ["O", 0.5296, 0.6755, 0.8788], ["O", 0.677, 0.4811, 0.9001], ["O", 0.3143, 0.2454, 0.9068], ["Nb", 0.5912, 0.6893, 0.5712], ["O", 0.9828, 0.1478, 0.7646], ["O", 0.6619, 0.4872, 0.834], ["O", 0.2955, 0.1835, 0.4743], ["O", 0.3763, 0.8873, 0.9881], ["O", 0.3171, 0.5346, 0.8611], ["O", 0.4699, 0.9891, 0.9168], ["O", 0.6418, 0.1157, 0.4021], ["O", 0.0541, 0.7105, 0.7467], ["Nb", 0.031, 0.5872, 0.9193], ["O", 0.1128, 0.4017, 0.4942], ["O", 0.1935, 0.689, 0.914], ["O", 0.8595, 0.3984, 0.4881], ["O", 0.1379, 0.6276, 0.4003], ["B", 0.5437, 0.1526, 0.7598], ["O", 0.197, 0.4252, 0.952], ["O", 0.3031, 0.655, 0.7381], ["Nb", 0.8027, 0.1838, 0.7618], ["O", 0.08, 0.223, 0.9719], ["O", 0.1, 0.4811, 0.8859], ["O", 0.5226, 0.3359, 0.8312], ["O", 0.1238, 0.732, 0.5702], ["O", 0.1552, 0.2131, 0.4118], ["O", 0.9321, 0.8943, 0.9067], ["O", 0.3719, 0.9613, 0.6051], ["O", 0.2549, 0.4283, 0.5408], ["O", 0.058, 0.4767, 0.7442], ["O", 0.4497, 0.1601, 0.7354], ["B", 0.141, 0.4244, 0.5302], ["O", 0.8848, 0.7618, 0.8233], ["Nb", 0.9199, 0.7627, 0.7744], ["O", 0.5091, 0.8431, 0.5711], ["O", 0.6381, 0.7415, 0.6197], ["O", 0.6869, 0.5844, 0.9692], ["O", 0.2882, 0.0128, 0.8855], ["O", 0.345, 0.0278, 0.6679], ["B", 0.3166, 0.9547, 0.6404], ["B", 0.7605, 0.5741, 0.5647], ["O", 0.8063, 0.3762, 0.8667], ["O", 0.7626, 0.0885, 0.8021], ["O", 0.3548, 0.7746, 0.8487], ["O", 0.4682, 0.6137, 0.5449], ["B", 0.3616, 0.9515, 0.9077], ["O", 0.0, 0.6284, 0.5288], ["O", 0.0995, 0.6005, 0.979], ["Nb", 0.464, 0.7213, 0.7471], ["Nb", 0.6005, 0.0987, 0.9244], ["Nb", 0.8457, 0.801, 0.875], ["O", 0.8405, 0.3127, 0.8058], ["O", 0.5393, 0.0681, 0.7858], ["O", 0.3515, 0.3105, 0.9845]]}, "structure_after_r2scan": {"lattice_angstrom": [[11.361, 0.0, 0.0], [0.0, 11.361, 0.0], [0.0, 0.0, 36.913]], "sites_fractional": [["Ge", 0.946, 0.9576, 0.3811], ["Ge", 0.2603, 0.271, 0.3872], ["Ge", 0.0279, 0.5268, 0.3825], ["Ge", 0.2326, 0.7324, 0.3851], ["Ge", 0.5237, 0.0175, 0.3818], ["Ge", 0.7398, 0.2105, 0.3847], ["Ge", 0.5481, 0.5477, 0.3871], ["Ge", 0.7498, 0.7514, 0.3748], ["Ge", 0.1322, 0.3801, 0.3464], ["Ge", 0.3751, 0.132, 0.3495], ["Ge", 0.1196, 0.8733, 0.3489], ["Ge", 0.3839, 0.6286, 0.3488], ["Ge", 0.6351, 0.3795, 0.3524], ["Ge", 0.8702, 0.1142, 0.342], ["Ge", 0.6225, 0.8804, 0.3417], ["Ge", 0.883, 0.6239, 0.3435], ["Ge", 0.0029, 0.2515, 0.3086], ["Ge", 0.2495, 0.0026, 0.3102], ["Ge", 0.0035, 0.7528, 0.3066], ["Ge", 0.257, 0.5037, 0.3081], ["Ge", 0.5033, 0.2554, 0.3105], ["Ge", 0.747, 0.998, 0.3037], ["Ge", 0.4968, 0.7509, 0.3068], ["Ge", 0.7531, 0.4958, 0.3084], ["Ge", 0.125, 0.125, 0.2693], ["Ge", 0.375, 0.375, 0.2693], ["Ge", 0.125, 0.625, 0.2693], ["Ge", 0.375, 0.875, 0.2693], ["Ge", 0.625, 0.125, 0.2693], ["Ge", 0.875, 0.375, 0.2693], ["Ge", 0.625, 0.625, 0.2693], ["Ge", 0.875, 0.875, 0.2693], ["Ge", 0.0, 0.0, 0.2308], ["Ge", 0.25, 0.25, 0.2308], ["Ge", 0.0, 0.5, 0.2308], ["Ge", 0.25, 0.75, 0.2308], ["Ge", 0.5, 0.0, 0.2308], ["Ge", 0.75, 0.25, 0.2308], ["Ge", 0.5, 0.5, 0.2308], ["Ge", 0.75, 0.75, 0.2308], ["Ge", 0.125, 0.375, 0.1924], ["Ge", 0.375, 0.125, 0.1924], ["Ge", 0.125, 0.875, 0.1924], ["Ge", 0.375, 0.625, 0.1924], ["Ge", 0.625, 0.375, 0.1924], ["Ge", 0.875, 0.125, 0.1924], ["Ge", 0.625, 0.875, 0.1924], ["Ge", 0.875, 0.625, 0.1924], ["Ge", 0.0, 0.25, 0.1539], ["Ge", 0.25, 0.0, 0.1539], ["Ge", 0.0, 0.75, 0.1539], ["Ge", 0.25, 0.5, 0.1539], ["Ge", 0.5, 0.25, 0.1539], ["Ge", 0.75, 0.0, 0.1539], ["Ge", 0.5, 0.75, 0.1539], ["Ge", 0.75, 0.5, 0.1539], ["Ge", 0.125, 0.125, 0.1154], ["Ge", 0.375, 0.375, 0.1154], ["Ge", 0.125, 0.625, 0.1154], ["Ge", 0.375, 0.875, 0.1154], ["Ge", 0.625, 0.125, 0.1154], ["Ge", 0.875, 0.375, 0.1154], ["Ge", 0.625, 0.625, 0.1154], ["Ge", 0.875, 0.875, 0.1154], ["Ge", 0.997, 0.9991, 0.0744], ["Ge", 0.2523, 0.2491, 0.0796], ["Ge", 0.9958, 0.5048, 0.0783], ["Ge", 0.2482, 0.7491, 0.0744], ["Ge", 0.5145, 0.991, 0.078], ["Ge", 0.7462, 0.2462, 0.076], ["Ge", 0.4925, 0.5038, 0.0754], ["Ge", 0.7513, 0.7495, 0.0764], ["Ge", 0.1289, 0.379, 0.0444], ["Ge", 0.377, 0.1136, 0.047], ["Ge", 0.1171, 0.8697, 0.0344], ["Ge", 0.3689, 0.6232, 0.0319], ["Ge", 0.611, 0.3676, 0.0398], ["Ge", 0.8702, 0.125, 0.0345], ["Ge", 0.6429, 0.8774, 0.0341], ["Ge", 0.8579, 0.6117, 0.0382], ["Ge", 0.9862, 0.2808, 0.0073], ["Ge", 0.2708, 0.9906, 0.0058], ["Ge", 0.0014, 0.7153, 0.0011], ["Ge", 0.2145, 0.5026, 0.9967], ["Ge", 0.4735, 0.241, 0.005], ["Ge", 0.7906, 0.9817, 0.9881], ["Ge", 0.484, 0.7815, 0.0005], ["Ge", 0.7501, 0.4602, 0.9997], ["O", 0.3829, 0.4008, 0.471], ["Nb", 0.1412, 0.4462, 0.8392], ["O", 0.2076, 0.0173, 0.7402], ["B", 0.9474, 0.1847, 0.8835], ["B", 0.937, 0.5091, 0.5505], ["O", 0.5849, 0.7782, 0.7411], ["O", 0.9935, 0.4151, 0.8144], ["B", 0.4227, 0.7767, 0.8283], ["Nb", 0.3586, 0.9969, 0.716], ["O", 0.6549, 0.6556, 0.4001], ["O", 0.3662, 0.839, 0.7295], ["O", 0.6859, 0.8163, 0.6673], ["O", 0.1015, 0.8653, 0.9377], ["O", 0.6978, 0.6379, 0.5515], ["O", 0.2325, 0.4288, 0.7867], ["B", 0.9716, 0.8515, 0.9414], ["O", 0.0159, 0.8754, 0.7819], ["Nb", 0.3824, 0.4062, 0.5228], ["O", 0.9005, 0.1966, 0.8491], ["O", 0.4325, 0.699, 0.7983], ["O", 0.1771, 0.2928, 0.8439], ["O", 0.7192, 0.7069, 0.902], ["B", 0.6019, 0.79, 0.6411], ["Nb", 0.0959, 0.8973, 0.5867], ["B", 0.6852, 0.4387, 0.8627], ["Nb", 0.3464, 0.637, 0.8891], ["O", 0.6455, 0.2337, 0.9093], ["O", 0.5875, 0.0731, 0.8683], ["O", 0.9701, 0.0406, 0.4218], ["O", 0.2874, 0.0141, 0.4343], ["B", 0.0992, 0.8901, 0.5111], ["O", 0.3673, 0.1609, 0.8454], ["O", 0.4218, 0.5716, 0.9332], ["O", 0.0259, 0.4291, 0.552], ["O", 0.8007, 0.8139, 0.7473], ["O", 0.2865, 0.8069, 0.4239], ["O", 0.3676, 0.3696, 0.4058], ["O", 0.5008, 0.8658, 0.83], ["O", 0.9028, 0.408, 0.9966], ["Nb", 0.5835, 0.6244, 0.928], ["O", 0.1522, 0.0583, 0.8201], ["O", 0.8373, 0.4811, 0.5689], ["O", 0.4988, 0.5075, 0.4308], ["B", 0.5548, 0.4042, 0.8125], ["O", 0.5226, 0.1558, 0.9672], ["B", 0.0043, 0.7164, 0.5399], ["O", 0.7338, 0.8948, 0.8502], ["O", 0.9899, 0.1833, 0.4658], ["O", 0.349, 0.2584, 0.79], ["Nb", 0.147, 0.5744, 0.7613], ["O", 0.845, 0.8519, 0.399], ["O", 0.1, 0.9608, 0.4819], ["B", 0.1867, 0.7938, 0.9251], ["O", 0.7092, 0.0121, 0.9468], ["O", 0.8893, 0.4707, 0.9288], ["Nb", 0.6766, 0.8901, 0.7131], ["O", 0.3058, 0.8276, 0.9222], ["O", 0.6387, 0.4891, 0.5902], ["O", 0.1708, 0.9128, 0.5408], ["O", 0.9593, 0.4625, 0.4207], ["B", 0.4715, 0.4565, 0.7476], ["O", 0.8857, 0.2256, 0.913], ["O", 0.2522, 0.0934, 0.9701], ["O", 0.846, 0.5655, 0.7688], ["O", 0.7177, 0.323, 0.9691], ["O", 0.9259, 0.9243, 0.972], ["O", 0.4978, 0.5552, 0.7278], ["Nb", 0.1687, 0.1017, 0.4613], ["O", 0.8378, 0.3034, 0.7365], ["O", 0.156, 0.9338, 0.6356], ["O", 0.9794, 0.9893, 0.5828], ["B", 0.3161, 0.3573, 0.7725], ["O", 0.9516, 0.6571, 0.8869], ["O", 0.1291, 0.6082, 0.8094], ["B", 0.4068, 0.2424, 0.8221], ["O", 0.5387, 0.9674, 0.7076], ["O", 0.9522, 0.7266, 0.9538], ["Nb", 0.6141, 0.9909, 0.828], ["Nb", 0.7702, 0.3416, 0.9232], ["O", 0.4605, 0.9182, 0.4135], ["B", 0.445, 0.8585, 0.6041], ["B", 0.8294, 0.2828, 0.8364], ["Nb", 0.906, 0.4146, 0.769], ["O", 0.4614, 0.2925, 0.5397], ["O", 0.5241, 0.8778, 0.6317], ["O", 0.8446, 0.2224, 0.4242], ["B", 0.9285, 0.1415, 0.4361], ["O", 0.5498, 0.7557, 0.9572], ["O", 0.0266, 0.7924, 0.5118], ["Nb", 0.0847, 0.0192, 0.7763], ["O", 0.6195, 0.1947, 0.7509], ["B", 0.3442, 0.9143, 0.4242], ["Nb", 0.9533, 0.3615, 0.4616], ["Nb", 0.2116, 0.1325, 0.8655], ["Nb", 0.2227, 0.2544, 0.9551], ["O", 0.7693, 0.0309, 0.7221], ["B", 0.4139, 0.4231, 0.4361], ["O", 0.3719, 0.3933, 0.7409], ["O", 0.5392, 0.4375, 0.7777], ["O", 0.0543, 0.1346, 0.8865], ["O", 0.5096, 0.6604, 0.8801], ["O", 0.661, 0.468, 0.8976], ["O", 0.2623, 0.2336, 0.9083], ["Nb", 0.5533, 0.6324, 0.5758], ["O", 0.9637, 0.1187, 0.7649], ["O", 0.6301, 0.4728, 0.8323], ["O", 0.2417, 0.1699, 0.4957], ["O", 0.3769, 0.8886, 0.9903], ["O", 0.2963, 0.5157, 0.8607], ["O", 0.4533, 0.9791, 0.9193], ["O", 0.6319, 0.1119, 0.4025], ["O", 0.0333, 0.683, 0.7445], ["Nb", 0.0172, 0.5714, 0.922], ["O", 0.0854, 0.3987, 0.4909], ["O", 0.1782, 0.6767, 0.9145], ["O", 0.8352, 0.3999, 0.4873], ["O", 0.1329, 0.6247, 0.4022], ["B", 0.521, 0.1305, 0.7585], ["O", 0.1939, 0.4316, 0.9545], ["O", 0.2813, 0.6318, 0.7399], ["Nb", 0.7834, 0.1535, 0.7574], ["O", 0.0605, 0.2375, 0.9671], ["O", 0.0846, 0.4689, 0.8867], ["O", 0.5042, 0.3107, 0.83], ["O", 0.0347, 0.7434, 0.5752], ["O", 0.1653, 0.2203, 0.421], ["O", 0.912, 0.8755, 0.9074], ["O", 0.3344, 0.9071, 0.6071], ["O", 0.2243, 0.3958, 0.5391], ["O", 0.0446, 0.4464, 0.7432], ["O", 0.4252, 0.1347, 0.7348], ["B", 0.1121, 0.4082, 0.5273], ["O", 0.8727, 0.7324, 0.8243], ["Nb", 0.9055, 0.735, 0.7749], ["O", 0.4708, 0.7843, 0.5762], ["O", 0.5933, 0.6814, 0.6262], ["O", 0.6741, 0.5465, 0.9651], ["O", 0.2678, 0.9991, 0.8897], ["O", 0.3262, 0.0022, 0.6663], ["B", 0.2738, 0.9479, 0.6373], ["B", 0.7302, 0.5301, 0.5701], ["O", 0.7826, 0.3626, 0.8617], ["O", 0.7407, 0.0632, 0.7984], ["O", 0.3324, 0.7589, 0.8514], ["O", 0.4423, 0.5467, 0.5477], ["B", 0.3452, 0.9383, 0.9109], ["O", 0.9519, 0.6124, 0.5319], ["O", 0.0968, 0.602, 0.9827], ["Nb", 0.4419, 0.6992, 0.7486], ["Nb", 0.5831, 0.0896, 0.9248], ["Nb", 0.8282, 0.7831, 0.8747], ["O", 0.8018, 0.2937, 0.8009], ["O", 0.5146, 0.0588, 0.788], ["O", 0.3503, 0.3154, 0.9863]]}, "definitions": "The barrier for holes is the channel's valence edge less the insulator's, and that for electrons is the insulator's conduction edge less the channel's. By our own rule, the glass's valence edge passes over one filled level for every 20 anions, which in oxides usually puts it 0.2 to 0.7 eV under the highest, and with nitrogen can put it further. Its conduction edge passes over up to as many empty levels that are spread over fewer than ten atoms.", "run_times": ["r²SCAN and HSE06 on the channel's crystal in our DFT code (8 atoms): 44 s on 16 vCPUs (Intel Xeon).", "melt, quench and vibrations of the glass with PET-MAD, 6 runs (108 atoms): 1,906 to 2,306 s each on 4 vCPUs (AMD EPYC).", "r²SCAN relaxation of the glass in our DFT code, 6 runs (108 atoms): 277 to 721 s each on 16 vCPUs (AMD EPYC, Intel Xeon).", "levels of the glass in our DFT code, once with HSE06 and twice with dielectric-dependent PBE0, 6 runs (108 atoms): 418 to 646 s each on 16 vCPUs (AMD EPYC, Intel Xeon).", "melt and quench of the insulator on the channel with PET-MAD, 10 runs (242 atoms): 735 to 2,216 s each on 16 vCPUs (AMD EPYC, Intel Xeon).", "r²SCAN relaxation of the stack in our DFT code, 10 runs (242 atoms): 326 to 765 s each on 16 vCPUs (Intel Xeon)."]}